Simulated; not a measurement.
{"formula": "AlNbO4", "space_group": "C2/m", "property": "point defect", "of": {"defect": "O vacancy", "site": ["O", "4i", 0.1409, 0, 0.0265]}, "method": {"name": "HSE06 supercell at one k-point, with the atoms held where r²SCAN left them after a search in PBEsol, and corrected for its size", "program": "VASP 6.6.1, with our DFT code for the band gap and the permittivities, and pydefect 0.10.1 for the correction", "known_error": "Seven anion vacancies' levels were 0.5 eV from measured ones on average."}, "notes": ["The remaining notes are on the crystal's structure and ground state.", "In a wide-gap oxide of Ti, V, Nb, Ta, Mo or W, the gap in r²SCAN is typically 0 to 15% below the measured edge of absorption, by our tests."], "caution": "Some of these results are doubtful; see the notes after them.", "structure": {"cell": {"a": 12.135, "b": 3.766, "c": 6.482, "beta": 107.77}, "sites": [["Al", "4i", 0.2021, 0, 0.3235], ["Nb", "4i", 0.1047, 0, 0.7369], ["O", "4i", 0.0572, 0, 0.3624], ["O", "4i", 0.1409, 0, 0.0265], ["O", "4i", 0.2631, 0, 0.6418], ["O", "4i", 0.3575, 0, 0.2964]], "relaxed_in": "r²SCAN", "starting_structure": "a calculated one from the Materials Project"}, "values": {"host_band_gap_eV": 5.12, "stable_charges": [2, 1, 0, -1], "further_charges_may_be_stable": true, "transition_levels": [{"charges": "+2/+1", "above_valence_band_eV": 3.99, "below_conduction_band_eV": 1.13}, {"charges": "+1/0", "above_valence_band_eV": 4.22, "below_conduction_band_eV": 0.89}, {"charges": "0/-1", "above_valence_band_eV": 4.69, "below_conduction_band_eV": 0.42}]}, "ground_state": {"method": "r²SCAN", "program": "our DFT code", "energy_above_hull_meV_per_atom": 0, "magnetic_order": "none"}, "notes_on_the_results": {"notes": ["Charges from +2 to −2 were calculated, in a supercell of 96 atoms whose images lie 9.9 Å apart. There, at one mean-value k-point, away from Γ, VASP relaxed 14 defect structures with PBEsol, and then, with r²SCAN, the best at each charge that the defect held. A relaxation stops, often at its first step in the second functional, once it is predicted to gain under 4 meV more in the first or 8 meV in the second, and that gain is counted. One that runs out of steps may have up to 50 meV left. The size correction (after Kumagai and Oba) uses a static permittivity of 9.6 to 15.5 by axis. Of three sites it is on the one that is lowest at a charge of +2, by 0.13 and 0.97 eV in PBEsol. Its other charges were started only there, and on another site its levels may differ. Of the four sites that O has, only three were calculated.", "VASP then ran HSE06 on four of the defect's structures and on the perfect cell, with the atoms held. Those are the states that were stable in r²SCAN or might become so, and the hybrid hasn't tested any other charge. The valence-band top is the perfect cell's highest level, moved by r²SCAN's step from its k-point to the true top, and the gap of 5.1 eV is HSE06's by our DFT code.", "As the Fermi level rises through the gap, the defect's charge seems to go from +2 to +1, then 0, then −1. (+2/+1) lies 3.99 eV above the valence-band top and 1.13 eV below the conduction-band bottom. (+1/0) lies 4.22 eV above the valence-band top and 0.89 eV below the conduction-band bottom. (0/−1) lies 4.69 eV above the valence-band top and 0.42 eV below the conduction-band bottom.", "Counting from the valence-band top, the study from r²SCAN's energies, in the same gap, has (+2/+1) at 3.87 eV; (+1/0) at 4.21 eV; (0/−1) at 4.59 eV.", "At a charge of +2, its nearest Nb (at first 1.79 Å away) moves about 0.4 Å outwards, and its nearest Al (at first 1.84 Å away) moves about 0.25 Å outwards. At a charge of +1, with one unpaired electron and 74% of the atoms' spin on one Nb, its nearest Nb (at first 1.79 Å away) moves about 0.05 Å outwards, and its nearest Al (at first 1.84 Å away) moves about 0.15 Å outwards. At a charge of 0, its nearest Nb (at first 1.79 Å away) moves about 0.2 Å inwards, and its nearest Al (at first 1.84 Å away) moves about 0.2 Å inwards. At a charge of −1, with one unpaired electron and 65% of the atoms' spin on one Nb, its nearest Nb (at first 1.79 Å away) moves about 0.2 Å inwards, and its nearest Al (at first 1.84 Å away) moves about 0.3 Å inwards.", "At a charge of −1, HSE06 leaves a force of 0.8 eV/Å, net of any in the perfect cell, on an atom, so that state might gain up to some tenths of an eV by relaxing.", "The study in r²SCAN has these doubts, which the hybrid hasn't tested. A separate search, for the crystal's neutral vacancies, which our DFT code relaxed from a learned potential's guesses, found this defect lower, with a formation energy at the valence-band top of 2.22 eV at a charge of 0, though perhaps on another site. So a stable charge or a level may be missing or wrong here.", "The charge +1 is stable by only 0.11 eV, which is within this method's error, so it may not be stable at all. In the study in r²SCAN, the last electron at a charge of −1 is bound hardly more deeply, if at all, than one that traps itself in the perfect crystal, which gains 0.38 eV with its self-interaction avoided. So it may belong or pass to the host, and that charge may not be stable. In such a compound of Nb, HSE06's gap may be too wide as well as too narrow, and the levels' depths err with it."]}, "run_times": {"this_property": ["Our DFT code, r²SCAN single point (12 atoms, 72 k-points): 6 s on 4 vCPUs (AMD EPYC).", "Our DFT code, HSE06 single point with band energies (12 atoms, 36 k-points, bands at 6 k-points): 28 s on 16 vCPUs (AMD EPYC).", "Our DFT code, r²SCAN single point with band energies (12 atoms, 128 k-points, bands at 4 k-points): 8 s on 4 vCPUs (AMD EPYC).", "Our DFT code, r²SCAN DFPT Γ-point phonons, permittivity and Born charges with their ground state (12 atoms, 72 k-points, further k-points of its own for the field's response): 14 s on 16 vCPUs (AMD EPYC).", "pydefect, finite-size charge corrections, 18 runs: 2 to 3 s each on 4 vCPUs, summing to 41 s.", "Its runs, timed or not, include those on the perfect crystal, and the semilocal search for the defect's structures."]}}